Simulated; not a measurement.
{"formula": "C17H17O5P", "space_group": "P2_1", "property": "point defect", "of": {"defect": "H vacancy", "site": ["H", "2a", 0.4468, 0.3962, 0.3893]}, "method": {"name": "HSE06 supercell at one k-point, with the atoms held where r²SCAN+rVV10 left them after a search in PBEsol, and corrected for its size", "program": "VASP 6.6.1, with our DFT code for the band gap and the permittivities, and pydefect 0.10.1 for the correction"}, "notes": ["The remaining notes are on the crystal's structure and ground state.", "In a crystal of molecules, the gap in r²SCAN+rVV10 was typically 35 to 45% narrower than by G₀W₀ in our tests."], "caution": "Some of these results are doubtful; see the notes after them.", "structure": {"cell": {"a": 10.508, "b": 7.091, "c": 10.513, "beta": 104.83}, "sites": [["C", "2a", -0.0013, 0, 0.1122], ["C", "2a", 0.0893, 0.4295, 0.2957], ["C", "2a", 0.2426, 0.234, 0.8383], ["C", "2a", 0.2674, 0.0178, 0.4404], ["C", "2a", 0.2665, 0.0518, 0.5701], ["C", "2a", 0.2988, 0.7681, 0.0264], ["C", "2a", 0.3022, 0.2576, 0.9821], ["C", "2a", 0.322, 0.7712, 0.902], ["C", "2a", 0.3322, 0.1409, 0.375], ["C", "2a", 0.3343, 0.2075, 0.6367], ["C", "2a", 0.3419, 0.2371, 0.7754], ["C", "2a", 0.3977, 0.2979, 0.4401], ["C", "2a", 0.4007, 0.3296, 0.5709], ["C", "2a", 0.4026, 0.7598, 0.1407], ["C", "2a", 0.4471, 0.2674, 0.9987], ["C", "2a", 0.4514, 0.7712, 0.8886], ["C", "2a", 0.4701, 0.2602, 0.8736], ["H", "2a", 0.0604, 0.5194, 0.9882], ["H", "2a", 0.0443, 0.5762, 0.8186], ["H", "2a", 0.0723, 0.709, 0.5241], ["H", "2a", 0.0752, 0.2955, 0.3402], ["H", "2a", 0.0983, 0.0504, 0.1208], ["H", "2a", 0.1012, 0.5277, 0.6061], ["H", "2a", 0.1402, 0.5265, 0.3726], ["H", "2a", 0.1441, 0.4105, 0.2217], ["H", "2a", 0.1984, 0.7693, 0.0355], ["H", "2a", 0.2155, 0.8958, 0.3904], ["H", "2a", 0.2169, 0.9543, 0.6207], ["H", "2a", 0.2403, 0.7717, 0.8148], ["H", "2a", 0.3296, 0.1178, 0.2725], ["H", "2a", 0.3825, 0.7506, 0.2366], ["H", "2a", 0.4468, 0.3962, 0.3893], ["H", "2a", 0.4506, 0.4524, 0.6213], ["H", "2a", 0.4706, 0.7724, 0.792], ["P", "2a", 0.0723, 0.2145, 0.7632], ["O", "2a", -0.0053, 0.2998, 0.8603], ["O", "2a", 0.0335, 0.2998, 0.6299], ["O", "2a", 0.0416, -0.0014, 0.7686], ["O", "2a", 0.1329, 0.656, 0.6017], ["O", "2a", 0.2458, 0.2683, 0.0695]], "relaxed_in": "r²SCAN+rVV10", "starting_structure": "a measured one from the Crystallography Open Database"}, "values": {"host_band_gap_eV": 2.85, "stable_charges": [0], "further_charges_may_be_stable": true, "transition_levels": []}, "ground_state": {"method": "r²SCAN+rVV10", "program": "our DFT code", "energy_above_hull_meV_per_atom": 202, "magnetic_order": "none"}, "notes_on_the_results": {"notes": ["Charges from +3 to −1 were calculated, in a supercell of 160 atoms whose images lie 12.7 Å apart. There, at one mean-value k-point, away from Γ, VASP relaxed ten defect structures with PBEsol, and then, with r²SCAN+rVV10, the best at each charge that the defect held. A relaxation stops, often at its first step in the second functional, once it is predicted to gain under 4 meV more in the first or 8 meV in the second, and that gain is counted. One that runs out of steps may have up to 50 meV left. The size correction (after Kumagai and Oba) uses a static permittivity of 3.1 to 4.1 by axis. Of two sites it is on the one that is lowest at a charge of +1, by 0.99 eV in PBEsol. Its other charges were started only there, and on another site its levels may differ. Of the 17 sites that H has, only three were calculated.", "VASP then ran HSE06 on three of the defect's structures and on the perfect cell, with the atoms held. Those are the states that were stable in r²SCAN or might become so, and the hybrid hasn't tested any other charge. The valence-band top is the perfect cell's highest level, moved by r²SCAN's step from its k-point to the true top, and the gap of 2.9 eV is HSE06's by our DFT code.", "The defect is neutral at every Fermi level, with no level found in the gap. No positive state was found to be stable in the gap (though the crossing (+1/0) lies only 0.30 eV inside the valence band). No negative state was found to be stable in the gap.", "Counting from the valence-band top, the study from r²SCAN+rVV10's energies, in the same gap, has no level in the gap.", "At a charge of 0, with one unpaired electron and 74% of the atoms' spin on one C, its nearest C (at first 1.09 Å away) moves about 0.1 Å outwards.", "At a charge of +1, HSE06 leaves a force of 0.8 eV/Å, net of any in the perfect cell, on an atom of a localised state that misses being stable by 0.30 eV, so that state might gain up to some tenths of an eV by relaxing.", "It didn't settle on every site, so a lower one may have been missed.", "In our runs such a defect very seldom keeps an odd electron at every Fermi level, so another stable charge and its level may well have been missed.", "HSE06 often makes so wide a gap too narrow, by a few tenths of an eV or, in the widest, by over 2 eV, so levels may lie further from one edge or both than is given, and one just inside the true gap may be missed.", "The remaining notes are on the crystal's structure and ground state.", "Its volume ends 8% smaller than in the measured structure from which it began. The calculation leaves out thermal and zero-point expansion."], "on_the_method": {"known_error": "This sort of defect wasn't checked systematically, but donors' levels deeper than 0.1 eV were 0.3 eV from measured ones on average, and anion vacancies' 0.5 eV."}}, "run_times": {"this_property": ["Our DFT code, r²SCAN single point, 2 runs (80 atoms): 11 s (18 k-points) and 44 s (54 k-points) on 16 vCPUs.", "Our DFT code, r²SCAN single point with band energies, 3 runs (80 atoms): from 24 s (24 k-points, bands at 4 k-points) to 85 s (18 k-points, bands at 31 k-points) on 16 vCPUs (Intel Xeon), summing to 2.9 min.", "Our DFT code, HSE06 single point with band energies (80 atoms, 18 k-points, bands at 3 k-points): 5.3 min on 32 vCPUs (Intel Xeon).", "Our DFT code, r²SCAN DFPT Γ-point phonons, permittivity and Born charges with their ground state (80 atoms, 24 k-points, further k-points of its own for the field's response): 15 min on 16 vCPUs (Intel Xeon).", "pydefect, finite-size charge corrections, 10 runs: 1 to 3 s each on 4 vCPUs (AMD EPYC), summing to 24 s.", "Its runs, timed or not, include those on the perfect crystal, and the semilocal search for the defect's structures."]}}